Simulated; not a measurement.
{"series": "Films of Ca2MgPt2 (space group Immm) with diffuse faces", "what_changes": "the face and the current's direction", "about": "These values are gathered from the members' own records, and the series may have further members that aren't given here. A pair of members is compared in the methods that have both. The methods disagree on it if two put it in opposite orders, each by more than any stated margin, and it's otherwise too close to tell if one is within that margin. Signs are counted likewise. A percentage is null where the mean size is within the margin. Agreement between methods doesn't show that they're right.", "quantities": [{"quantity": "the resistivity at 10 nm and 295 K, in µΩ cm", "methods_and_checks": ["Plane-wave PAW DFT, on perfect crystals, each at its functional's own 0 K lattice. Each film or square line is a flawless single crystal at 295 K, with the bulk's bands, and with walls that are assumed to scatter every electron diffusely. Grain boundaries, liners, surface states and confinement are left out, so the narrowest widths only show that model's limit. It's solved in the relaxation-time approximation, in which each state takes the transport time of the nearest patch of the Fermi surface in the bulk's full Boltzmann solution for scattering by phonons. A mean is over 192 evenly spread orientations, as for long grains in series. This model passed its lab check on elemental metals' films. With diffuse faces the main method differed from 16 measured rises in resistivity of thin single-crystal films, of 6 elemental metals and nearly all from one laboratory, by 39% on average (12 too low), where our limit for passing is 50%, and gave about half of the one magnet's. It differed from 12 less certain values by a factor of 1.5 on average. An earlier study of this model missed a stricter limit on more films. Lines are unchecked. No compound has a firm check. The indices count a conventional cell whose a, b and c are 4.29, 5.84 and 8.77 Å."], "members": [{"member": "(001), with the current along [100]", "r²SCAN": 11.8, "PBEsol": 11.4, "RPBE": 12.2, "r²SCAN with spin–orbit coupling": 13.5}, {"member": "(001), with the current at right angles to [100]", "r²SCAN": 11.7, "PBEsol": 11.4, "RPBE": 11.1, "r²SCAN with spin–orbit coupling": 17.3}, {"member": "(100), with the current along [010]", "r²SCAN": 13.1, "PBEsol": 12.9, "RPBE": 12.6, "r²SCAN with spin–orbit coupling": 19.1}, {"member": "(100), with the current at right angles to [010]", "r²SCAN": 17.9, "PBEsol": 17.3, "RPBE": 17.3, "r²SCAN with spin–orbit coupling": 19.8}, {"member": "(010), with the current along [100]", "r²SCAN": 14.6, "PBEsol": 14.1, "RPBE": 15.1, "r²SCAN with spin–orbit coupling": 16.3}, {"member": "(010), with the current at right angles to [100]", "r²SCAN": 20.8, "PBEsol": 19.5, "RPBE": 20.4, "r²SCAN with spin–orbit coupling": 22.8}, {"member": "(110), with the current along [1-11]", "r²SCAN": 18.4, "PBEsol": 17.8, "RPBE": 18.1, "r²SCAN with spin–orbit coupling": 21.1}, {"member": "(110), with the current at right angles to [1-11]", "r²SCAN": 17.9, "PBEsol": 17.3, "RPBE": 17.6, "r²SCAN with spin–orbit coupling": 20.9}, {"member": "(101), with the current along [11-1]", "r²SCAN": 20.3, "PBEsol": 19.7, "RPBE": 19.9, "r²SCAN with spin–orbit coupling": 23.6}, {"member": "(101), with the current at right angles to [11-1]", "r²SCAN": 15.7, "PBEsol": 15.3, "RPBE": 15.2, "r²SCAN with spin–orbit coupling": 20.8}, {"member": "(011), with the current along [100]", "r²SCAN": 14.1, "PBEsol": 13.7, "RPBE": 14.6, "r²SCAN with spin–orbit coupling": 15.7}, {"member": "(011), with the current at right angles to [100]", "r²SCAN": 22.1, "PBEsol": 21.7, "RPBE": 21.7, "r²SCAN with spin–orbit coupling": 24.5}, {"member": "(111), with the current along [1-10]", "r²SCAN": 16.5, "PBEsol": 16.0, "RPBE": 16.3, "r²SCAN with spin–orbit coupling": 19.9}, {"member": "(111), with the current at right angles to [1-10]", "r²SCAN": 22.1, "PBEsol": 21.4, "RPBE": 21.7, "r²SCAN with spin–orbit coupling": 24.1}], "agreement": {"margin": 0.2, "all methods": {"on_each_member's_sign": {"agree": 14, "disagree": 0}, "on_each_pair's_order": {"agree": 77, "disagree": 8, "too_close_to_tell": 6}}, "PBEsol against r²SCAN": {"on_each_member's_sign": {"agree": 14, "disagree": 0}, "on_each_pair's_order": {"agree": 87, "disagree": 0, "too_close_to_tell": 4}, "mean_difference": -0.536, "mean_absolute_difference_as_percent_of_the_mean_size": 3.2, "mean_absolute_difference_in_changes_between_members_as_percent_of_their_mean_size": 6.1}, "RPBE against r²SCAN": {"on_each_member's_sign": {"agree": 14, "disagree": 0}, "on_each_pair's_order": {"agree": 87, "disagree": 0, "too_close_to_tell": 4}, "mean_difference": -0.229, "mean_absolute_difference_as_percent_of_the_mean_size": 2.5, "mean_absolute_difference_in_changes_between_members_as_percent_of_their_mean_size": 9.6}, "r²SCAN with spin–orbit coupling against r²SCAN": {"on_each_member's_sign": {"agree": 14, "disagree": 0}, "on_each_pair's_order": {"agree": 78, "disagree": 7, "too_close_to_tell": 6}, "mean_difference": 3.03, "mean_absolute_difference_as_percent_of_the_mean_size": 17.9, "mean_absolute_difference_in_changes_between_members_as_percent_of_their_mean_size": 38.9}}}]}